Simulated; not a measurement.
{"material": "amorphous As₂₃Se₄₂Te₃₅", "family": "selector and phase-change alloys", "design": {"base": "Se", "second": "As", "second_percent": 23, "third": "Te", "third_percent": 35, "fourth": null, "fourth_percent": 0}, "nominal_atomic_percent": {"As": 23.0, "Se": 42.0, "Te": 35.0}, "method": "One cell of this glass, which learned potentials quenched from the melt and DFT then relaxed. One cell's values scatter about the glass's. The melts were cooled under a load, which was chosen to bring six trial glasses near their measured densities. So fast a quench leaves more disorder than a real glass has, and the composition may really crystallise or unmix. VASP then calculated the cells in r²SCAN+rVV10 at one k-point, without spin. A cell counts as relaxed if no force is over 0.15 eV/Å. A learned potential proposes how the ions follow a strain or a field, and directions in which it slides are pinned. That can leave one cell's modulus a fifth too high. The moduli are Voigt's averages, an upper bound. Neighbours are counted within 0.4 Å of the sum of their covalent radii but not across four-membered rings, and their means are over the atoms. The mean bond length averages each kind of bond's median. The formation energy is from the elements' crystals and molecules, whose runs had their own cutoff and k-meshes, with no correction. The electrons' responses are plain r²SCAN's. The spectrum is of independent electrons on a finer mesh, with the empty bands raised by HSE06's shift. Tauc's line is fitted where α is 100,000 to 400,000 per cm. The index is at 1550 nm, from that spectrum alone. The index leaves out the defects' absorption, below the Tauc gap or under 0.25 eV in r²SCAN. A nearly gapless cell's index can be a fifth from the others'.", "check_against_measurements": {"summary": "Against measurements on chalcogenide films and glasses, this method's mean error, and its root-mean-square error in a change, were: density 3% low and 4% (32 cases, and 1 with no value); Young's modulus 14% low and 20% (32 cases); index 7% high and 11% (18 cases); dielectric constant κ 4% high and 24% (8 cases, and 2 with no value); Tauc gap 22% low and 29% (27 cases). Over amorphous materials of all sorts, they were 1% high and 2% for 50 bond lengths, and 1% high and 13% for 53 coordination numbers. Between like materials the Tauc gap did no better than predicting no change. There were too few cases to judge dielectric constant κ. No formation energy or thermal conductivity was compared.", "properties": {"density": {"bar": "met", "least_change_taken_as_resolved": "10%"}, "Young's modulus": {"bar": "missed, with an error in a change of 20%, against a bar of 13% and 44% for predicting no change", "least_change_taken_as_resolved": "22%"}, "refractive index": {"bar": "missed, with an error in a change of 11%, against a bar of 3.5% and 22% for predicting no change", "least_change_taken_as_resolved": "13%"}, "mean bond length": {"bar": "missed, with an error in a change of 2.7% among films, against a bar of 2% and 22% for predicting no change", "least_change_taken_as_resolved": "4%"}, "mean coordination number": {"bar": "missed, with an error in a change of 13% (15% among films), against a bar of 10% and 69% for predicting no change", "least_change_taken_as_resolved": "17%"}}, "failed": {"Tauc gap, between like materials": "an error in a change of 29%, against a bar of 9% and 24% for predicting no change"}}, "atoms_in_the_cell": {"As": 24, "Se": 43, "Te": 36}, "density_g_per_cm3": 4.938, "youngs_modulus_gpa": 15.034, "mean_coordination": 2.291, "mean_bond_length_angstrom": 2.551, "formation_energy_ev_per_atom": 0.05, "bulk_modulus_gpa": 15.406, "shear_modulus_gpa": 5.621, "failures": [], "structure_from_the_learned_potential": {"cubic_cell_side_angstrom": 14.851, "positions_angstrom": {"As": [[8.294, 0.584, 3.07], [4.442, 10.713, 4.062], [12.122, 1.95, 9.379], [9.646, 3.852, 8.078], [2.975, 13.926, 2.62], [1.728, 11.055, 8.876], [2.063, 13.356, 4.883], [0.927, 0.484, 13.463], [12.0, 8.812, 12.154], [1.239, 6.121, 6.059], [12.714, 10.689, 3.292], [10.681, 3.337, 3.953], [14.739, 2.959, 11.695], [10.389, 9.176, 5.364], [10.123, 8.134, 1.401], [6.123, 3.006, 4.886], [9.545, 11.147, 11.176], [14.673, 12.511, 0.851], [4.192, 8.045, 0.123], [8.994, 3.843, 11.669], [3.549, 8.287, 11.663], [12.031, 0.571, 1.854], [7.178, 9.401, 1.788], [4.624, 3.741, 8.008]], "Se": [[8.104, 1.724, 5.23], [4.082, 9.877, 13.417], [8.259, 5.066, 9.692], [12.333, 12.13, 1.404], [9.224, 10.285, 0.801], [6.627, 7.677, 0.198], [5.079, 1.389, 7.781], [2.57, 1.815, 4.214], [13.87, 13.964, 13.948], [10.615, 11.313, 4.303], [2.266, 10.963, 5.085], [10.475, 14.016, 9.483], [2.616, 13.643, 13.636], [12.37, 3.045, 2.236], [4.125, 8.433, 3.387], [9.458, 1.287, 14.158], [11.73, 4.349, 9.217], [10.555, 14.826, 3.656], [5.692, 7.653, 10.736], [9.429, 13.882, 14.71], [1.027, 1.774, 0.662], [14.497, 13.211, 4.439], [8.173, 9.481, 6.258], [11.607, 5.423, 4.768], [0.414, 7.615, 7.822], [6.587, 4.535, 6.778], [14.49, 7.405, 13.993], [0.359, 10.808, 14.124], [5.339, 4.01, 10.276], [14.797, 10.523, 10.375], [1.442, 13.421, 8.49], [3.77, 6.431, 13.211], [5.636, 8.934, 8.797], [8.521, 7.969, 3.253], [0.113, 7.279, 4.34], [7.53, 4.93, 13.189], [14.516, 1.85, 9.582], [14.763, 4.07, 6.118], [7.606, 10.455, 12.249], [9.204, 3.867, 2.084], [3.452, 11.387, 10.576], [11.413, 11.007, 12.874], [12.261, 8.487, 2.376]], "Te": [[1.882, 4.004, 14.56], [4.439, 0.398, 12.758], [3.009, 3.143, 10.958], [13.874, 13.209, 7.687], [12.906, 12.485, 10.193], [6.976, 4.701, 2.983], [7.949, 1.28, 11.603], [5.376, 6.931, 5.144], [6.03, 2.806, 13.985], [5.937, 12.324, 7.132], [3.842, 11.639, 1.66], [13.456, 5.497, 0.574], [6.416, 12.855, 12.524], [9.779, 7.534, 12.846], [12.474, 2.199, 12.884], [4.918, 13.198, 9.531], [4.374, 4.019, 0.989], [4.907, 14.794, 4.235], [10.644, 14.087, 6.984], [0.877, 8.825, 0.914], [6.999, 13.1, 0.416], [1.902, 5.525, 9.922], [1.576, 2.182, 6.539], [11.838, 9.839, 7.545], [9.669, 5.934, 6.331], [1.068, 5.863, 2.347], [7.438, 0.977, 8.767], [3.937, 7.613, 7.38], [8.511, 11.466, 7.873], [12.728, 7.216, 7.807], [14.129, 0.709, 3.467], [14.251, 5.496, 11.161], [7.211, 13.113, 3.781], [11.587, 4.85, 13.177], [12.042, 1.682, 6.74], [10.15, 8.635, 10.208]]}}, "structure_relaxed_by_dft": {"cubic_cell_side_angstrom": 14.875, "positions_angstrom": {"As": [[8.23, 0.493, 3.183], [4.665, 10.588, 3.885], [11.967, 2.005, 9.622], [9.56, 3.937, 8.202], [3.166, 13.906, 2.386], [1.626, 10.978, 8.742], [2.359, 13.394, 4.697], [0.811, 0.53, 13.619], [12.059, 9.244, 12.212], [1.132, 5.998, 6.0], [12.528, 10.694, 3.465], [10.748, 3.25, 4.063], [14.747, 2.894, 11.792], [10.187, 9.138, 5.381], [10.159, 8.133, 1.435], [6.111, 3.049, 4.974], [9.335, 11.286, 11.206], [14.633, 12.384, 0.895], [4.276, 8.064, 14.856], [9.052, 3.904, 11.788], [3.483, 8.23, 11.544], [12.037, 0.426, 2.043], [7.203, 9.453, 1.673], [4.646, 3.66, 8.15]], "Se": [[8.054, 1.683, 5.31], [4.054, 9.865, 13.259], [8.233, 5.16, 9.867], [12.277, 12.042, 1.476], [9.308, 10.302, 0.791], [6.702, 7.753, 0.031], [5.187, 1.29, 7.939], [2.472, 1.701, 4.134], [13.79, 14.056, 14.235], [10.351, 11.307, 4.322], [2.542, 10.962, 4.914], [11.214, 13.576, 9.646], [2.487, 13.687, 13.635], [12.519, 2.904, 2.43], [4.203, 8.303, 3.229], [9.691, 1.582, 14.269], [11.693, 4.4, 9.367], [10.526, 14.817, 3.83], [5.581, 7.768, 10.454], [9.716, 14.13, 14.66], [1.036, 1.875, 0.752], [14.674, 13.074, 4.398], [8.016, 9.3, 6.436], [11.671, 5.348, 4.902], [0.383, 7.539, 7.75], [6.602, 4.513, 6.888], [14.262, 7.372, 14.056], [0.22, 10.819, 14.032], [5.274, 3.958, 10.448], [14.468, 10.835, 10.094], [1.682, 13.273, 7.961], [3.872, 6.422, 13.123], [5.223, 9.064, 8.536], [8.459, 8.005, 3.201], [0.045, 7.257, 4.319], [7.661, 4.893, 13.442], [14.396, 1.837, 9.662], [14.736, 3.891, 6.13], [7.462, 10.452, 12.334], [9.243, 3.703, 2.193], [3.154, 11.406, 10.592], [11.293, 11.425, 12.759], [12.219, 8.459, 2.588]], "Te": [[1.919, 4.059, 14.592], [4.269, 0.512, 12.83], [2.881, 2.994, 10.942], [14.156, 13.357, 7.085], [13.738, 13.327, 10.106], [7.069, 4.711, 3.094], [8.183, 1.296, 11.527], [5.381, 6.837, 5.023], [6.102, 2.755, 14.001], [5.933, 12.51, 7.296], [4.095, 11.637, 1.502], [13.445, 5.503, 0.778], [6.454, 12.877, 12.544], [9.994, 7.711, 12.841], [12.389, 2.185, 13.034], [4.582, 13.26, 9.595], [4.438, 3.995, 0.927], [4.947, 14.749, 4.226], [10.784, 14.002, 7.148], [0.872, 8.808, 0.716], [7.32, 13.33, 0.262], [1.934, 5.495, 10.03], [1.755, 2.236, 6.517], [11.837, 9.868, 7.415], [9.683, 5.937, 6.387], [1.029, 5.873, 2.331], [7.622, 1.112, 8.818], [3.743, 7.489, 7.158], [8.347, 11.295, 8.003], [12.695, 7.267, 7.839], [14.084, 0.661, 3.67], [14.258, 5.427, 11.164], [7.236, 13.049, 3.948], [11.674, 4.885, 13.141], [11.855, 1.72, 6.984], [10.221, 8.866, 10.235]]}}, "run_times": ["melt and quench on a learned NEP in LAMMPS, and an anneal on PET-MAD-S 1.6, 6 runs (97 to 103 atoms): 659 to 716 s each on 4 vCPUs (Intel Xeon).", "r²SCAN+rVV10 relaxation in VASP, 6 runs (97 to 103 atoms): 674 to 3,077 s each on 16 vCPUs (AMD EPYC).", "r²SCAN response to a field in VASP, 2 runs (97 to 103 atoms): 2,668 to 5,653 s each on 16 vCPUs (AMD EPYC).", "r²SCAN+rVV10 force constants in VASP, 2 runs (97 to 103 atoms): 630 to 1,060 s each on 16 vCPUs (AMD EPYC).", "r²SCAN+rVV10 elastic constants in VASP, 6 runs (97 to 103 atoms): 956 to 2,371 s each on 16 vCPUs (AMD EPYC).", "HSE06 levels in VASP, 4 runs (97 to 103 atoms): 215 to 267 s each on 16 vCPUs (AMD EPYC, Intel Xeon).", "r²SCAN optical spectrum in VASP, 4 runs (97 to 103 atoms): 507 to 1,083 s each on 16 vCPUs (AMD EPYC, Intel Xeon).", "r²SCAN response to a field in VASP, with no result, 2 runs: 78 to 176 s each on 16 vCPUs (AMD EPYC, Intel Xeon)."]}